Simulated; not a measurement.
{"material": "amorphous SiO₂/largely crystalline HfO₂ with an oxide layer of 75% V and 25% Zr", "family": "dipole layers between amorphous silica and largely crystalline hafnia", "design": {"dopant": "Zr", "codopant": "V", "share": 75}, "added_cations_1e14_per_cm2": {"V": 5.44, "Zr": 1.81}, "method": "Learned potentials made this structure. NEP89 quenched the two films, and PET-MAD relaxed them, and then, with every mass set to 25 u, melted the middle of the stack at 5000 K, held it at 3200 K for 4.5 ps, cooled it to 1400 K in 9 ps and then to 100 K, and relaxed it. r²SCAN at 500 eV (PAW, Γ point, dipole correction) then relaxed it for up to 12 steps, towards 0.12 eV/Å. Atoms tagged 0 stayed where the potentials put them, and those tagged 2 moved as one body. The undoped stacks' and crystalline oxides' values were calculated beforehand in the DFT code, with the same PAW files. A threshold shift is the vacuum step of a blank, which is the same stack with a layer of HfO₂, less this stack's.", "check_against_measurements": "This method missed its check: for six elements, differences between mean shifts were 0.32 V off, where 0.25 was allowed and predicting no change gives 0.44. That supports a large change's direction, and not its size. The other quantities are unchecked. No measured shift was compared for V. No measured shift was compared for Zr.", "limits": "There is no silicon channel, gate metal or fixed charge, and the layer was put at the interface by hand. The potentials have no explicit long-range electrostatics. PET-MAD's energies favour large dipoles more than r²SCAN's do, so it probably exaggerates differences between layers. The slab's free faces can set its gap. The melt's height is fixed by an assumed volume for each oxide, which the added thickness mostly repeats.", "note": "This is one small glass. Its step scatters from glass to glass by 0.6 to 1.2 V, depending on the layer, so only the mean of many is a prediction. A state's shares are as the DFT code divides it among the atoms, and another division would give other shares.", "zero_of_the_shifts": "The blank only adds HfO₂ to HfO₂, which should shift nothing, yet its vacuum step lies 0.26 ± 0.05 V from that of the stack with no layer, for an unknown cause. So the zero of these shifts is unsure by about that much, and those from the blank were mostly more negative than the measured ones. This layer's mean shift is negative from the blank and positive from the stack with no layer, so the calculation doesn't show which way it moves a threshold.", "threshold_shift_of_all_cells_V": {"mean": -0.141, "standard_error": 0.065, "cells": 125, "mean_from_the_stack_with_no_layer": 0.126}, "r2SCAN": {"vacuum_step_hafnia_less_silica_eV": -1.697, "slab_gap_eV": 1.771, "highest_filled_state_shares": {"Si": 0.0, "O": 0.94, "Hf": 0.02, "V": 0.02, "Zr": 0.02}, "lowest_empty_state_shares": {"Si": 0.0, "O": 0.22, "Hf": 0.0, "V": 0.77, "Zr": 0.0}, "threshold_shift_V": -0.215, "largest_force_left_eV_per_angstrom": 0.095, "dopants": {"V": {"effective_coordination_number": 3.63, "oxygen_bond_angstrom": 1.709, "share_of_its_oxygens_on_Si": 0.32, "share_of_its_oxygens_on_Hf": 0.27}, "Zr": {"effective_coordination_number": 4.84, "oxygen_bond_angstrom": 2.052, "share_of_its_oxygens_on_Si": 0.2, "share_of_its_oxygens_on_Hf": 0.4}}, "Si_O_Si_bridges": 44, "oxygens_on_one_Si": 8, "O_O_bonds": 0}, "structure_from_the_learned_potentials": {"cell_angstrom": [10.5, 10.5, 30.0], "elements": "Si Si O O O O Si Si O Si Si Si O O Si O O O O O Si Si Si O Si Si O O Si Si O Si O O O O O Si Si O O O O O O O O O O O Si O Si O O O Si O O O Si O O O O O O O O Si Si O O O O O O O O Hf Hf O Hf Hf O O Hf O O Hf Hf O O O Hf O O O O O O O Hf O O Hf Hf Hf Hf O O Hf Hf O O O Hf Hf O O O O O O Hf O O Hf Hf O O O O Hf O O Hf O O O Hf O Hf O O O O V Zr O O O Zr V O O V O O O O O O V O O O V O V O", "tags": "010100010111011111010101011000001110111100011011101101011010000110011010122222112222222112211212121211111112222112212221112122121212211111221111111111111111111111111111111", "positions_angstrom": [[0.085, 1.847, 6.389], [1.047, 8.171, 9.417], [5.733, 1.923, 9.052], [2.773, 3.964, 12.256], [9.48, 2.924, 5.758], [9.494, 8.159, 6.329], [8.336, 3.964, 6.385], [2.263, 10.166, 11.63], [6.788, 7.422, 6.1], [3.386, 2.667, 11.491], [6.982, 1.669, 10.001], [5.336, 1.693, 13.717], [6.843, 3.628, 5.81], [2.877, 6.594, 11.532], [4.046, 7.729, 11.474], [5.641, 5.588, 14.789], [5.148, 7.262, 12.557], [2.654, 1.208, 11.194], [8.656, 5.58, 6.281], [1.337, 10.429, 12.944], [0.212, 9.227, 6.68], [10.22, 3.877, 11.675], [4.4, 2.756, 8.657], [7.758, 6.234, 17.255], [8.275, 7.118, 6.761], [8.726, 6.941, 9.855], [1.421, 9.23, 10.6], [4.267, 8.167, 5.318], [3.259, 9.254, 6.068], [3.869, 7.798, 8.436], [1.657, 8.867, 5.957], [5.261, 3.991, 6.071], [7.541, 0.948, 15.65], [8.055, 5.502, 10.24], [9.137, 0.665, 12.06], [4.216, 2.88, 5.446], [3.544, 9.212, 11.985], [7.58, 0.252, 12.348], [6.078, 6.172, 13.313], [3.705, 3.257, 10.009], [1.594, 2.156, 5.84], [10.28, 0.24, 6.193], [2.362, 7.375, 8.864], [4.592, 7.877, 9.922], [4.471, 0.509, 14.347], [8.092, 7.309, 8.381], [8.378, 1.463, 9.231], [4.668, 2.311, 12.39], [7.119, 3.056, 10.813], [3.715, 9.208, 7.639], [7.536, 4.476, 11.404], [8.35, 7.858, 11.142], [5.203, 6.975, 5.997], [6.254, 4.972, 12.243], [8.313, 3.641, 7.966], [7.632, 9.33, 13.081], [8.42, 7.949, 12.778], [0.012, 2.103, 7.991], [10.354, 7.1, 9.712], [4.516, 6.73, 7.437], [3.172, 1.799, 6.117], [5.078, 5.465, 5.372], [3.427, 1.845, 7.728], [0.641, 5.184, 11.549], [9.967, 3.408, 10.15], [3.462, 0.288, 5.561], [4.916, 3.97, 7.684], [6.837, 1.305, 13.283], [6.798, 0.346, 10.923], [9.313, 2.744, 8.859], [2.05, 5.426, 12.308], [0.502, 9.185, 8.299], [3.185, 4.124, 15.292], [4.315, 4.321, 22.869], [1.838, 2.565, 24.627], [4.647, 6.07, 24.681], [9.897, 2.563, 24.682], [1.838, 6.068, 24.628], [5.509, 6.231, 20.817], [8.971, 6.153, 18.85], [3.204, 9.567, 23.154], [7.087, 9.569, 24.626], [5.792, 7.816, 24.256], [0.541, 4.313, 24.257], [4.315, 0.818, 22.87], [1.787, 7.818, 22.668], [0.54, 7.814, 24.255], [2.925, 7.769, 19.034], [6.926, 8.9, 16.383], [0.543, 0.814, 24.257], [8.455, 9.566, 23.154], [2.864, 4.438, 19.053], [5.47, 7.62, 18.601], [9.567, 0.815, 22.869], [4.102, 2.736, 19.08], [7.037, 7.814, 22.668], [10.197, 2.217, 17.474], [1.838, 9.566, 24.627], [4.842, 2.857, 17.123], [7.089, 6.069, 24.628], [3.661, 0.775, 19.516], [3.004, 9.449, 20.998], [6.756, 4.295, 20.566], [4.538, 5.584, 17.094], [2.306, 2.222, 18.056], [1.625, 7.924, 20.58], [1.591, 4.202, 20.548], [3.204, 6.07, 23.154], [5.79, 0.816, 24.256], [4.646, 9.566, 24.681], [7.085, 2.566, 24.626], [4.187, 9.388, 19.05], [9.605, 9.463, 19.42], [9.898, 6.064, 24.679], [1.787, 4.317, 22.671], [5.816, 9.67, 20.279], [8.454, 2.564, 23.155], [8.454, 6.065, 23.154], [4.644, 2.57, 24.682], [0.983, 0.027, 18.717], [2.962, 2.654, 21.006], [0.048, 7.524, 19.394], [9.565, 4.312, 22.87], [8.181, 2.675, 21.071], [3.204, 2.569, 23.154], [7.037, 0.816, 22.67], [0.514, 2.379, 20.481], [5.789, 4.318, 24.258], [9.463, 2.814, 19.251], [7.034, 4.318, 22.671], [10.48, 4.727, 19.469], [1.787, 0.819, 22.669], [9.565, 7.816, 22.867], [6.782, 7.849, 20.529], [4.023, 9.93, 17.222], [2.632, 6.07, 20.99], [7.057, 0.834, 20.552], [6.611, 0.84, 17.91], [4.316, 7.818, 22.867], [9.897, 9.564, 24.681], [1.847, 0.759, 20.514], [7.498, 3.314, 16.808], [4.155, 6.049, 19.282], [8.22, 9.505, 21.082], [0.416, 2.712, 12.562], [10.5, 6.725, 15.876], [1.765, 0.559, 15.994], [1.155, 1.229, 17.372], [6.047, 7.039, 16.588], [7.535, 6.832, 13.562], [5.75, 2.343, 20.374], [0.485, 9.645, 20.923], [3.495, 9.566, 15.385], [6.485, 2.16, 16.518], [1.787, 8.467, 14.94], [5.654, 2.844, 14.877], [0.684, 7.252, 14.535], [8.73, 0.869, 19.427], [5.342, 4.401, 19.178], [9.974, 1.094, 14.589], [8.813, 4.254, 12.38], [8.051, 4.26, 19.05], [9.245, 9.836, 17.349], [7.688, 10.268, 16.891], [9.929, 7.867, 13.344], [4.667, 8.013, 15.41], [8.114, 8.049, 19.064], [4.624, 4.307, 15.847], [1.67, 5.932, 13.792], [10.482, 1.082, 13.11], [8.119, 6.102, 20.839]]}, "structure_after_r2SCAN": {"cell_angstrom": [10.5, 10.5, 30.0], "elements": "Si Si O O O O Si Si O Si Si Si O O Si O O O O O Si Si Si O Si Si O O Si Si O Si O O O O O Si Si O O O O O O O O O O O Si O Si O O O Si O O O Si O O O O O O O O Si Si O O O O O O O O Hf Hf O Hf Hf O O Hf O O Hf Hf O O O Hf O O O O O O O Hf O O Hf Hf Hf Hf O O Hf Hf O O O Hf Hf O O O O O O Hf O O Hf Hf O O O O Hf O O Hf O O O Hf O Hf O O O O V Zr O O O Zr V O O V O O O O O O V O O O V O V O", "tags": "010100010111011111010101011000001110111100011011101101011010000110011010122222112222222112211212121211111112222112212221112122121212211111221111111111111111111111111111111", "positions_angstrom": [[0.085, 1.847, 6.389], [1.071, 8.199, 9.42], [5.733, 1.923, 9.052], [2.853, 4.002, 12.299], [9.48, 2.924, 5.758], [9.494, 8.159, 6.329], [8.336, 3.964, 6.385], [2.33, 10.202, 11.618], [6.788, 7.422, 6.1], [3.453, 2.72, 11.489], [6.983, 1.71, 10.009], [5.434, 1.875, 13.69], [6.843, 3.628, 5.81], [2.99, 6.612, 11.556], [4.123, 7.776, 11.46], [5.713, 5.801, 14.769], [5.295, 7.364, 12.486], [2.757, 1.238, 11.21], [8.656, 5.58, 6.281], [1.394, 10.468, 12.927], [0.212, 9.227, 6.68], [10.295, 3.905, 11.638], [4.4, 2.756, 8.657], [7.862, 6.579, 17.203], [8.275, 7.118, 6.761], [8.753, 6.996, 9.854], [1.485, 9.273, 10.582], [4.267, 8.167, 5.318], [3.259, 9.254, 6.068], [3.869, 7.798, 8.436], [1.657, 8.867, 5.957], [5.261, 3.991, 6.071], [7.666, 1.245, 15.601], [8.11, 5.56, 10.264], [9.19, 0.756, 12.025], [4.216, 2.88, 5.446], [3.6, 9.244, 11.987], [7.639, 0.344, 12.356], [6.197, 6.285, 13.28], [3.702, 3.3, 9.992], [1.594, 2.156, 5.84], [10.28, 0.24, 6.193], [2.362, 7.375, 8.864], [4.618, 7.915, 9.898], [4.529, 0.73, 14.333], [8.092, 7.309, 8.381], [8.38, 1.472, 9.248], [4.791, 2.421, 12.322], [7.146, 3.12, 10.782], [3.715, 9.208, 7.639], [7.604, 4.514, 11.406], [8.39, 7.949, 11.127], [5.203, 6.975, 5.997], [6.354, 5.027, 12.282], [8.313, 3.641, 7.966], [7.738, 9.432, 13.105], [8.52, 8.056, 12.756], [0.012, 2.103, 7.991], [10.378, 7.136, 9.737], [4.516, 6.73, 7.437], [3.172, 1.799, 6.117], [5.078, 5.465, 5.372], [3.427, 1.845, 7.728], [0.741, 5.195, 11.509], [9.995, 3.431, 10.126], [3.462, 0.288, 5.561], [4.916, 3.97, 7.684], [6.928, 1.419, 13.291], [6.804, 0.41, 10.965], [9.313, 2.744, 8.859], [2.124, 5.461, 12.306], [0.502, 9.185, 8.299], [3.279, 4.341, 15.325], [4.395, 4.683, 22.835], [1.919, 2.927, 24.592], [4.728, 6.432, 24.646], [9.978, 2.925, 24.647], [1.919, 6.43, 24.593], [5.604, 6.603, 20.796], [9.088, 6.5, 18.777], [3.285, 9.929, 23.119], [7.168, 9.931, 24.591], [5.873, 8.178, 24.221], [0.621, 4.674, 24.222], [4.395, 1.18, 22.835], [1.868, 8.18, 22.634], [0.62, 8.176, 24.221], [3.023, 8.117, 19.01], [7.039, 9.208, 16.404], [0.624, 1.175, 24.222], [8.536, 9.928, 23.119], [2.956, 4.77, 19.02], [5.565, 7.948, 18.564], [9.648, 1.177, 22.834], [4.204, 3.078, 19.043], [7.118, 8.176, 22.634], [10.321, 2.539, 17.428], [1.919, 9.928, 24.592], [5.013, 3.183, 17.119], [7.169, 6.431, 24.594], [3.762, 1.118, 19.474], [3.102, 9.802, 20.965], [6.877, 4.646, 20.526], [4.63, 5.884, 17.071], [2.46, 2.535, 17.928], [1.727, 8.277, 20.545], [1.685, 4.555, 20.507], [3.284, 6.432, 23.12], [5.87, 1.178, 24.222], [4.727, 9.928, 24.646], [7.166, 2.928, 24.591], [4.283, 9.729, 19.006], [9.713, 9.809, 19.388], [9.978, 6.426, 24.644], [1.868, 4.679, 22.636], [5.932, 10.026, 20.212], [8.534, 2.926, 23.12], [8.535, 6.426, 23.119], [4.725, 2.932, 24.647], [1.115, 0.372, 18.677], [3.056, 3.006, 20.966], [0.156, 7.873, 19.358], [9.645, 4.674, 22.835], [8.29, 3.038, 21.03], [3.285, 2.931, 23.119], [7.118, 1.178, 22.635], [0.624, 2.729, 20.404], [5.87, 4.68, 24.223], [9.57, 3.158, 19.188], [7.115, 4.68, 22.636], [10.59, 5.07, 19.404], [1.868, 1.181, 22.634], [9.646, 8.177, 22.832], [6.889, 8.199, 20.487], [4.096, 10.215, 17.17], [2.725, 6.42, 20.957], [7.163, 1.18, 20.518], [6.736, 1.174, 17.852], [4.396, 8.18, 22.833], [9.978, 9.926, 24.646], [1.951, 1.113, 20.476], [7.638, 3.636, 16.71], [4.253, 6.391, 19.264], [8.32, 9.853, 21.048], [0.509, 2.746, 12.518], [10.59, 6.84, 15.855], [1.83, 0.801, 15.936], [1.27, 1.544, 17.306], [6.125, 7.345, 16.554], [7.658, 6.923, 13.538], [5.868, 2.677, 20.316], [0.586, 10.002, 20.884], [3.543, 9.798, 15.347], [6.628, 2.475, 16.435], [1.901, 8.562, 14.932], [5.748, 3.063, 14.815], [0.776, 7.366, 14.516], [8.835, 1.218, 19.399], [5.429, 4.75, 19.19], [10.05, 1.163, 14.554], [8.894, 4.27, 12.361], [8.155, 4.608, 18.996], [9.374, 10.189, 17.325], [7.806, 10.588, 16.863], [10.036, 7.98, 13.312], [4.81, 8.317, 15.339], [8.224, 8.397, 19.024], [4.724, 4.58, 15.85], [1.7, 6.014, 13.766], [10.547, 1.132, 13.072], [8.223, 6.455, 20.793]]}, "run_times": ["melt and quench of 2 cells with the learned potential PET-MAD, 64 runs (171 atoms): 2,370 to 6,006 s each on 4 vCPUs (AMD EPYC, Intel Xeon).", "r²SCAN relaxation, 128 runs (171 atoms): 114 to 1,258 s each on 16 vCPUs (AMD EPYC, Intel Xeon).", "HSE06 single point, 3 runs (171 atoms): 1,173 to 1,382 s each on 16 vCPUs (Intel Xeon)."]}